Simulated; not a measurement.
{"formula": "Zr5C4N", "space_group": "R-3m", "property": "surface energy and work function", "of": {"face": "(1 0 -1 10)", "termination": "Zr5C4N, with Zr5C4N at 2.34 Å beneath it as cut"}, "method": {"name": "r²SCAN on a slab", "program": "dft", "known_error": "In our r²SCAN tests, work functions were 0.2 eV too low on average and up to 0.7 (37 faces of 16 crystals), and five elements' mean surface energies within 21% of measurement; compounds' are untested."}, "notes": ["The surface stress is rough: in our test on one face of a metal, it went from 0.8 to 1.9 N/m with the mesh and the thickness.", "The cut breaks 36.4 Zr–Zr (3.30 to 3.36 Å), 14.5 Zr–C (2.29 to 2.39 Å) and 3.6 Zr–N (2.36 Å) bonds per nm², for the two new faces together.", "The slab is bare and stoichiometric. A learned potential (PET-OMat) chose its cut and starting positions, from which r²SCAN relaxed it. A reconstruction may have been missed, and no other thickness was tried."], "structure": {"cell": {"a": 3.319, "c": 40.554}, "sites": [["Zr", "3a", 0, 0, 0], ["Zr", "6c", 0, 0, 0.2007], ["Zr", "6c", 0, 0, 0.3996], ["C", "6c", 0, 0, 0.1017], ["C", "6c", 0, 0, 0.2995], ["N", "3b", 0, 0, 0.5]], "relaxed_in": "r²SCAN", "starting_structure": "a calculated one, made by putting other elements into a structure from the Materials Project or the Crystallography Open Database and relaxing it with the learned potential PET-OMat", "slab": {"atoms": 50, "thickness_A": 11.7, "surface_cell": {"a": 3.32, "b": 16.57, "gamma": 90.0}}}, "values": {"surface_energy_J_per_m2": 1.66, "work_function_eV": 3.42, "tensile_surface_stress_averaged_over_directions_N_per_m": 2.7, "outer_atoms_move_out_from_slab_middle_A": {"C": -0.01, "Zr": {"least": -0.19, "greatest": -0.06}, "N": -0.1}}, "ground_state": {"method": "r²SCAN", "program": "dft", "energy_above_hull_meV_per_atom": 10, "magnetic_order": "none"}, "notes_on_the_results": {"notes": ["The remaining notes are on the crystal's structure and ground state.", "Another structure of this formula, one from Alexandria in space group Immm, lies 10 meV per atom below the crystal."]}, "run_times": {"this_property": ["The learned potential PET-OMat, first guess at the structure, which DFT may not use (10 atoms): 9 s on 4 vCPUs (Intel Xeon).", "The learned potential PET-OMat, screening and relaxations of candidate slabs, 3 runs (at most 112 atoms): from 26 s (1 face) to 2.0 min (14 faces) on 16 vCPUs (AMD EPYC), summing to 3.9 min.", "r²SCAN relaxation in a fixed cell, 6 runs (cell with vacuum): from 19 s (20 atoms, 77 k-points, 5 steps) to 3.6 min (80 atoms, 18 k-points, 6 steps) on 16 vCPUs (AMD EPYC), summing to 11 min.", "r²SCAN single point, 2 runs: 2.8 min (10 atoms, 1,904 k-points) and 3.7 min (50 atoms, 68 k-points, cell with vacuum) on 4 vCPUs (Intel Xeon).", "r²SCAN single point, 8 runs: from 21 s (20 atoms, 170 k-points, cell with vacuum) to 3.3 min (80 atoms, 36 k-points, cell with vacuum) on 16 vCPUs (AMD EPYC), summing to 12 min.", "Together these used 7.7 vCPU-hours.", "These runs were for 6 cuts of its faces together."]}}